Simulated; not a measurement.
{"formula": "SrNiGe", "space_group": "P2_13", "property": "Bader charges", "method": {"name": "r²SCAN, with Bader's analysis of the density", "program": "our DFT code", "known_error": "In our tests on over 100 crystals, our DFT code's and VASP's mean charges of an element differed by 0.01 e in the median, and by about 0.3 e at most, in perchlorates, where our DFT code's match a calculation with all the electrons."}, "notes": ["A Bader charge is not an oxidation state: in a salt it's usually smaller, and in an alloy it also counts how the atoms share the space.", "Our own script averages the atoms' charges, and gives any maximum of the density on a bond between two like atoms of a non-metal or metalloid to those atoms.", "Electrons between the atoms, as in an electride, count as an atom's unless the density has a maximum there."], "structure": {"cell": {"a": 6.389}, "sites": [["Sr", "4a", 0.1106, 0.1106, 0.1106], ["Ni", "4a", 0.8403, 0.8403, 0.8403], ["Ge", "4a", 0.4072, 0.4072, 0.4072]], "relaxed_in": "r²SCAN", "starting_structure": "a calculated one from the Alexandria database"}, "values": {"mean_charges_e": {"Sr": 1.34, "Ni": -0.65, "Ge": -0.69}, "mean_basin_volumes_Å3": {"Sr": 19.9, "Ni": 19.7, "Ge": 25.6}}, "ground_state": {"method": "r²SCAN", "program": "our DFT code", "energy_above_hull_meV_per_atom": 0, "magnetic_order": "none"}, "run_times": {"this_property": ["Our DFT code, r²SCAN single point with Bader charges (12 atoms, 432 k-points): 26 s on 4 vCPUs (AMD EPYC)."]}}